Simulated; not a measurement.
{"formula": "CsLuFeSe3", "space_group": "P2_1/m", "property": "Bader charges", "method": {"name": "r²SCAN+rVV10, with Bader's analysis of the density", "program": "our DFT code", "known_error": "In our tests on over 100 crystals, our DFT code's and VASP's mean charges of an element differed by 0.01 e in the median, and by about 0.3 e at most, in perchlorates, where our DFT code's match a calculation with all the electrons."}, "notes": ["Sites are numbered by element in the order of the structure's list, and are given only where an element's atoms differ by 0.05 e or more.", "A Bader charge is not an oxidation state: in a salt it's usually smaller, and in an alloy it also counts how the atoms share the space.", "Our own script averages the atoms' charges, and gives any maximum of the density on a bond between two like atoms of a non-metal or metalloid to those atoms.", "The remaining notes are on the crystal's structure and ground state.", "r²SCAN's large moments can open a gap in a chalcogenide or pnictide of Fe, Co or Ni that is really a metal, as FeSe is, though a real gap may also be over twice as wide.", "r²SCAN+rVV10 can choose the wrong magnetic order, or give one to a crystal that really has none.", "r²SCAN puts the magnetic metals Cr, Fe and Co too low in energy beside many of their compounds, so this crystal's energy above the hull may be too high."], "structure": {"cell": {"a": 9.677, "b": 4.02, "c": 9.96, "beta": 112.84}, "sites": [["Cs", "2e", 0.2148, 0.25, 0.2393], ["Lu", "2e", 0.6648, 0.25, 0.1422], ["Fe", "2e", 0.0706, 0.25, 0.589], ["Se", "2e", 0.1259, 0.25, 0.8478], ["Se", "2e", 0.5268, 0.25, 0.8434], ["Se", "2e", 0.7955, 0.25, 0.4569]], "relaxed_in": "r²SCAN+rVV10", "starting_structure": "a calculated one from the Open Quantum Materials Database"}, "values": {"mean_charges_e": {"Cs": 0.8, "Lu": 1.91, "Fe": 0.83, "Se": -1.18}, "charges_of_unlike_sites_e": {"Se1": -1.2, "Se2": -1.3, "Se3": -1.04}, "mean_basin_volumes_Å3": {"Cs": 37.1, "Lu": 14.4, "Fe": 13.4, "Se": 35.8}}, "ground_state": {"method": "r²SCAN+rVV10", "program": "our DFT code", "energy_above_hull_meV_per_atom": 30, "magnetic_order": "antiferromagnetic"}, "notes_on_the_results": {"notes": ["The basins leave out 3% of the cell, where the density is under 0.001 electrons per bohr³."]}, "run_times": {"this_property": ["Our DFT code, r²SCAN+rVV10 single point with Bader charges (24 atoms, 60 k-points, spin-polarised): 1.8 min on 16 vCPUs (Intel Xeon)."]}}